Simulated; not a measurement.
{"formula": "LiRhSnO4", "space_group": "Imma", "property": "band gap under pressure", "method": {"name": "r²SCAN, from cells of slightly less and more volume with the shape and atoms relaxed, at 0 K", "program": "dft", "known_error": "In our tests of r²SCAN on nine mostly stiff crystals without moments, the gap's dE/d ln V was on average 1.0 eV from the measured one and its dE/dP 7 meV per GPa, though a soft crystal's error per GPa can be many times that."}, "notes": ["The slopes leave out spin–orbit coupling, which can change them.", "The remaining notes are on the crystal's structure and ground state.", "In our tests on compounds of Rh, Ir, Pd, Pt or Au with oxygen or a halogen, the gap in r²SCAN was typically 30 to 50% narrower than HSE06's, which may itself be too wide."], "values": {"gap_slope_with_pressure_meV_per_GPa": 9.0, "gap_slope_with_log_volume_eV": -1.06, "least_direct_gap_slope_with_log_volume_eV": -1.06, "hydrostatic_bulk_modulus_GPa": 117}, "structure": {"cell": {"a": 6.097, "b": 6.242, "c": 8.603}, "sites": [["Li", "4e", 0, 0.25, 0.6213], ["Rh", "4c", 0.25, 0.25, 0.25], ["Sn", "4a", 0, 0, 0], ["O", "8h", 0, 0.0284, 0.2387], ["O", "8i", 0.2289, 0.25, 0.0099]], "relaxed_in": "r²SCAN", "starting_structure": "a calculated one, made by putting other elements into a structure from the Materials Project or the Crystallography Open Database and relaxing it with the learned potential PET-OMat"}, "ground_state": {"method": "r²SCAN", "program": "dft", "energy_above_hull_meV_per_atom": 0, "band_gap_eV": 1.83, "band_gap_with_spin_orbit_eV": 1.82, "magnetic_order": "none"}, "notes_on_the_results": {"notes": ["With 2% less and more volume (steps of 0.02 in ln V), and the shape and atoms relaxed, the pressure changes by +2.44 and −2.26 GPa, which is a bulk modulus of 117 GPa. Each 1% of volume changes a by 0.37%, b by 0.31% and c by 0.33%.", "The r²SCAN gap changes by +21 meV when squeezed and by −21 meV when stretched, so dE/d ln V is −1.06 eV and dE/dP is 9.0 meV per GPa.", "The gap stays direct, so the least direct gap has nearly the same slope."]}, "run_times": {"this_property": ["r²SCAN relaxation in a fixed cell, 6 runs (14 atoms, 6×6×6 k-mesh): from 8 s (2 steps) to 17 s (5 steps) on 16 vCPUs (Intel Xeon), summing to 68 s.", "r²SCAN single point with band energies, 3 runs (14 atoms, 4×4×4 k-mesh, bands at 55 k-points): 18 to 27 s each on 4 vCPUs (Intel Xeon), summing to 70 s.", "Together these used 23 vCPU-minutes."]}}